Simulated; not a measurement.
{"formula": "Dy2CdS4", "space_group": "Fd-3m", "property": "phonon spectrum", "method": {"name": "harmonic phonons by finite displacements in r²SCAN+rVV10", "program": "Our DFT code for the forces and phonopy 4.13 for the interpolation, with our own scripts for the force constants and sums", "known_error": "In our tests of r²SCAN on insulators without moments, the highest optical frequency at Γ, without any longitudinal shift, was typically 1.3% from the measured one (91 crystals) and the entropy at 298 K 1.2% (62), with nine in ten within about 6 and 4%, but one soft polar mode was 30% too low."}, "notes": ["The force constants are from frozen waves at 3 distinct wavevectors, on a superlattice that is at least 15 Å across.", "The LO–TO splitting is from Born charges and ε∞ found by perturbation theory in our DFT code with r²SCAN.", "The sums over the modes are given whether or not the crystal survives to each temperature, and leave out anharmonicity and thermal expansion.", "The sums also lack the part of the 4f electrons that are held in the core.", "An instability between the calculated wavevectors could be missed, as could a weak one to a uniform strain.", "The Debye temperature is that of a Debye spectrum with the same mean frequency, and can lie far from the usual one, which rests on the sound waves.", "The dispersion's lines are in the reciprocal axes of the conventional cell, and run from Γ up to the wave that doubles the primitive cell. A point with * is interpolated, which is least sure for the lowest branches, and can make a real mode imaginary. At ζ = 0 the longitudinal modes have their shift for that direction.", "Our tests of these vibrations against measurement had no crystal with a partly filled 4f shell in the core.", "The remaining notes are on the crystal's structure and ground state.", "Dy is calculated as trivalent, with its 4f electrons held in the core, so their moment and levels are left out. Its PAW file is pslibrary's, regenerated with an added f projector that was set by agreement with VASP.", "The gap in r²SCAN+rVV10 is typically 20 to 30% too narrow, by our tests."], "values": {"has_imaginary_modes": false, "highest_frequency_cm-1": 344, "optical_frequencies_at_gamma_cm-1": [45, 45, 45, 73, 73, 73, 87, 87, 94, 94, 94, 153, 153, 153, 172, 187, 187, 187, 204, 204, 204, 208, 208, 208, 213, 213, 238, 238, 251, 251, 251, 276, 276, 276, 297, 297, 297, 325, 344], "frequencies_at_zone_boundary_cm-1": {"L": [36, 36, 40, 52, 52, 72, 72, 75, 80, 80, 92, 105, 114, 114, 117, 138, 138, 161, 190, 190, 199, 207, 207, 212, 216, 216, 218, 218, 229, 229, 254, 257, 257, 258, 280, 280, 288, 288, 309, 317, 334, 336], "X": [42, 42, 50, 50, 71, 71, 77, 77, 79, 79, 102, 102, 110, 110, 127, 127, 141, 141, 195, 195, 208, 208, 214, 214, 214, 214, 223, 223, 226, 226, 257, 257, 265, 265, 281, 281, 282, 282, 321, 321, 326, 326]}, "dispersion_cm-1": {"(ζ, 0, 0)": {"ζ = 0": [0, 0, 0, 45, 45, 45, 73, 73, 74, 87, 87, 94, 94, 94, 153, 153, 155, 172, 187, 187, 204, 204, 204, 208, 208, 208, 213, 213, 236, 238, 238, 251, 251, 251, 276, 276, 297, 297, 297, 325, 327, 344], "ζ = 1/2*": [33, 33, 46, 46, 55, 61, 72, 78, 79, 79, 82, 95, 95, 107, 143, 143, 146, 161, 192, 192, 206, 207, 207, 209, 212, 212, 216, 216, 230, 235, 244, 255, 255, 258, 279, 279, 292, 292, 306, 323, 324, 341], "ζ = 1": [42, 42, 50, 50, 71, 71, 77, 77, 79, 79, 102, 102, 110, 110, 127, 127, 141, 141, 195, 195, 208, 208, 214, 214, 214, 214, 223, 223, 226, 226, 257, 257, 265, 265, 281, 281, 282, 282, 321, 321, 326, 326]}, "(ζ, ζ, 0)": {"ζ = 0": [0, 0, 0, 45, 45, 45, 73, 73, 74, 87, 87, 94, 94, 94, 153, 153, 155, 172, 187, 187, 204, 204, 204, 208, 208, 208, 213, 213, 236, 238, 238, 251, 251, 251, 276, 276, 297, 297, 297, 325, 327, 344], "ζ = 1/2*": [33, 48, 49, 51, 55, 71, 71, 76, 77, 78, 91, 95, 105, 116, 132, 136, 138, 158, 191, 201, 202, 206, 208, 209, 213, 214, 219, 219, 229, 230, 252, 257, 259, 260, 278, 280, 287, 290, 309, 323, 325, 337], "ζ = 1": [42, 42, 50, 50, 71, 71, 77, 77, 79, 79, 102, 102, 110, 110, 127, 127, 141, 141, 195, 195, 208, 208, 214, 214, 214, 214, 223, 223, 226, 226, 257, 257, 265, 265, 281, 281, 282, 282, 321, 321, 326, 326]}, "(ζ, ζ, ζ)": {"ζ = 0": [0, 0, 0, 45, 45, 45, 73, 73, 74, 87, 87, 94, 94, 94, 153, 153, 155, 172, 187, 187, 204, 204, 204, 208, 208, 208, 213, 213, 236, 238, 238, 251, 251, 251, 276, 276, 297, 297, 297, 325, 327, 344], "ζ = 1/4*": [24, 24, 42, 50, 50, 58, 76, 76, 77, 77, 80, 90, 104, 104, 145, 147, 147, 166, 189, 189, 201, 206, 206, 211, 211, 211, 215, 215, 233, 233, 244, 254, 254, 255, 277, 277, 294, 294, 302, 322, 328, 342], "ζ = 1/2": [36, 36, 40, 52, 52, 72, 72, 75, 80, 80, 92, 105, 114, 114, 117, 138, 138, 161, 190, 190, 199, 207, 207, 212, 216, 216, 218, 218, 229, 229, 254, 257, 257, 258, 280, 280, 288, 288, 309, 317, 334, 336]}}, "density_of_states": {"bin_width_cm-1": 20, "percent_of_modes": [0, 2, 9, 12, 4, 6, 5, 4, 1, 4, 17, 7, 7, 5, 7, 3, 6, 0]}, "mean_frequency_cm-1": 180, "mean_frequency_by_element_cm-1": {"Dy": 107, "Cd": 99, "S": 237}, "debye_temperature_of_the_mean_frequency_K": 346, "widest_gap_cm-1": 15, "branch_groups": [{"branches": 18, "range_cm-1": [0, 172], "kinetic_energy_percent": {"Dy": 57, "Cd": 32, "S": 11}}, {"branches": 16, "range_cm-1": [187, 267], "kinetic_energy_percent": {"S": 91}}, {"branches": 8, "range_cm-1": [276, 344], "kinetic_energy_percent": {"S": 94}}], "zero_point_energy_meV_per_atom": 33.5, "vibrational_free_energy_meV_per_atom": {"50 K": 33, "100 K": 28, "200 K": 9, "298 K": -21, "600 K": -155, "1000 K": -392}, "vibrational_entropy_J_per_K_mol_atoms": {"50 K": 4.5, "100 K": 12.0, "200 K": 24.7, "298 K": 33.6, "600 K": 50.3, "1000 K": 62.9}, "isochoric_heat_capacity_J_per_K_mol_atoms": {"50 K": 7.3, "100 K": 14.8, "200 K": 21.2, "298 K": 23.1, "600 K": 24.5, "1000 K": 24.8}, "isochoric_specific_heat_at_298_K_J_per_g_K": 0.286, "mean_on_site_force_constant_N_per_m": {"Dy": 147, "Cd": 82, "S": 114}, "rms_displacement_along_one_axis_at_298_K_Å": {"Dy": 0.1, "Cd": 0.109, "S": 0.1}, "rms_displacement_along_one_axis_at_0_K_Å": {"Dy": 0.036, "Cd": 0.043, "S": 0.052}}, "structure": {"origin_choice": 2, "cell": {"a": 11.189}, "sites": [["Dy", "16c", 0, 0, 0], ["Cd", "8b", 0.375, 0.375, 0.375], ["S", "32e", 0.2433, 0.2433, 0.2433]], "relaxed_in": "r²SCAN+rVV10", "starting_structure": "a calculated one from the Materials Project"}, "ground_state": {"method": "r²SCAN+rVV10", "program": "our DFT code", "energy_above_hull_meV_per_atom": 16, "magnetic_order_without_4f_moments": "none"}, "notes_on_the_results": {"notes": ["The optical frequencies at Γ are without the shift of the longitudinal modes, which takes none above the highest.", "The zone's boundary is listed only where a wave doubles the cell. The softest mode there has 67% of its kinetic energy on Dy, 20% on S and 13% on Cd, and moves the atoms mostly across the wavevector."]}, "run_times": {"this_property": ["Our DFT code, r²SCAN+rVV10 single point (14 atoms, 4×4×4 k-mesh): 14 s on 4 vCPUs (AMD EPYC).", "Our DFT code, r²SCAN+rVV10 single point, 14 runs: from 9 s (14 atoms, 4×4×4 k-mesh) to 23 s (28 atoms, 32 k-points) on 16 vCPUs (AMD EPYC), summing to 4.1 min.", "Our DFT code, r²SCAN DFPT permittivity and Born charges with their ground state (14 atoms, 4×4×4 k-mesh, 6×6×6 k-mesh for the field's response in a reduced basis): 2.8 min on 16 vCPUs (AMD EPYC).", "phonopy, phonon spectrum and thermal properties from given force constants (14 atoms): 3 s on 4 vCPUs (AMD EPYC).", "phonopy, phonon density of states from given force constants (14 atoms): 2 s on 4 vCPUs (AMD EPYC).", "phonopy, phonon dispersion from given force constants (14 atoms): 2 s on 4 vCPUs (AMD EPYC).", "Together these used 1.9 vCPU-hours."]}}